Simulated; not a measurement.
{"formula": "Sr2LaInO", "space_group": "P4/mmm", "property": "orbital make-up of the electronic states", "method": {"name": "r²SCAN+rVV10, with Löwdin's projections of the states", "program": "our DFT code", "known_error": "In our tests on 61 crystals, our DFT code and VASP agreed within 0.05 eV on a centre and 1 point on a share nine times in ten, but another choice of orbitals often changes a share by 10 to 60% of itself, and typically moves a centre by 0.1 eV, or by 0.3 for an early metal's d and 0.7 for a metal's p."}, "notes": ["Our DFT code projects the states on free atoms' orbitals, made orthogonal by Löwdin's method, and our own script averages over energy, so counts and shares are approximate.", "A shell's centre is the mean energy of the middle 80% of its filled states, over all its element's atoms, and its marks are the means around their 10% and 90% points. Its count includes its share of the bonds, so a formally empty shell has one too.", "What a shell has below the lowest energy that is counted, as in the 2s bands of N, O and F, is left out, so its count can be short.", "Energies are from the Fermi level, and states are counted down to −12 eV, or −17 for In 5s. A shell may have gaps between its marks, so its centre is a mean and needn't be a level. Weight in a distant band can pull a mark far out, and the centre too.", "Densities of states are of both spins, and are converged to about 5%, except beside narrow peaks and in dips. Those at the Fermi level are averaged over about 0.1 eV, so beside a steep edge they take in its tail.", "The rest of the states lies in shells that aren't named, such as most elements' outer s, or in no orbital, as between the atoms. Most metals' empty p shells aren't projected on, so their neighbours' counts and shares take in part of that weight.", "The empty d shell of Sr is projected on for the shares, and not for the counts.", "The d shells of Sr and La are wide enough to take in part of the neighbours' states, so their weight in the filled states and at the Fermi level can be too high.", "The f shell of La is empty in the free atom, so its count is mixed in from other states, and its weight in the filled states and at the Fermi level depends much on the projection.", "These states are calculated without spin–orbit coupling, which would split In 5p."], "caution": "The crystal's structure or ground state is in some doubt; see the notes after the results.", "values": {"filled_shells": {"La 5d": {"electrons_per_atom": 2.1, "centre_eV": -1.93, "lower_mark_eV": -5.3, "upper_mark_eV": -0.4}, "La 4f": {"electrons_per_atom": 0.2, "centre_eV": -2.38, "lower_mark_eV": -5.1, "upper_mark_eV": -0.4}, "In 5s": {"electrons_per_atom": 1.4, "centre_eV": -5.06, "lower_mark_eV": -5.5, "upper_mark_eV": -4.3}, "In 5p": {"electrons_per_atom": 3.2, "centre_eV": -0.98, "lower_mark_eV": -1.8, "upper_mark_eV": -0.4}, "O 2p": {"electrons_per_atom": 5.1, "centre_eV": -4.93, "lower_mark_eV": -5.6, "upper_mark_eV": -4.3}}, "states_at_the_fermi_level_per_eV_per_atom": 0.15, "mean_states_per_eV_per_atom_in_ranges_from_the_fermi_level": {"−1.5 to 0 eV": 0.62, "−0.3 to 0 eV": 0.18, "0 to 0.3 eV": 0.23, "0 to 1.5 eV": 0.83}, "shares_at_the_fermi_level_percent": {"Sr 4d": 44, "La 5d": 38, "In 5p": 12, "La 4f": 3, "the rest": 2}, "states_at_the_fermi_level_per_eV_per_atom_of_its_element": {"Sr 4d": 0.16, "La 5d": 0.29, "La 4f": 0.02, "In 5s": 0.001, "In 5p": 0.093, "O 2p": 0.002}}, "structure": {"cell": {"a": 5.118, "c": 5.146}, "sites": [["Sr", "2e", 0, 0.5, 0.5], ["La", "1a", 0, 0, 0], ["In", "1c", 0.5, 0.5, 0], ["O", "1b", 0, 0, 0.5]], "relaxed_in": "r²SCAN+rVV10", "starting_structure": "a calculated one from the Alexandria database"}, "ground_state": {"method": "r²SCAN+rVV10", "program": "our DFT code", "energy_above_hull_meV_per_atom": 3, "magnetic_order": "none"}, "notes_on_the_results": {"notes": ["Within 1.5 eV of the Fermi level the density of states, per eV and atom and averaged over about 0.1 eV, is highest (2.65) at the upper end of that range. Within 1.5 eV of the Fermi level it is lowest (0.11) at −0.05 eV.", "The remaining notes are on the crystal's structure and ground state.", "The ground state's bands, in r²SCAN+rVV10, touch or overlap only slightly, and that functional can close a real gap."]}, "run_times": {"this_property": ["Our DFT code, r²SCAN+rVV10 single point with density of states, 2 runs (5 atoms, 7×7×7 k-mesh, 13×13×13 k-mesh for the density of states): 25 to 31 s each on 4 vCPUs (AMD EPYC).", "Of these, the runs added for the analysis of the shells (methods run: r²SCAN+rVV10) used 1.7 vCPU-minutes.", "Of these, the runs added for the analysis of the Fermi level (methods run: r²SCAN+rVV10) used 2.1 vCPU-minutes.", "A calculation may also rest on runs that weren't added for it."]}}